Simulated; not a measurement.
{"formula": "CaY4S7", "space_group": "Cm", "property": "second-order optical susceptibility", "method": {"name": "r²SCAN perturbation theory to third order, for the electrons at low frequency with the ions held", "program": "The DFT code, with our own scripts for the figures over directions", "known_error": "In our tests on CdTe, ZnGeP₂, GaAs and ZnO, whose gaps in r²SCAN are under 1.5 eV, the largest entries were 1.2, 1.2, 1.35 and 3.2 times those measured with infrared light (ZnO's by Zu et al., arXiv:2304.14532), and a smaller entry was far rougher."}, "notes": ["The response has local fields but no excitons, and keeps r²SCAN's own gap, which is about 1.4 eV on its k-mesh, though a mesh can miss the band edges.", "d is half of χ⁽²⁾, in Voigt's notation with x along a, y along b and z normal to both. Symmetry, and Kleinman's at low frequency, gives the entries that aren't listed, and all change sign in the inverted crystal.", "A powder's d is Kurtz and Perry's root mean square over orientations, which ignores phase matching. The largest d is a size, without its sign.", "Miller's ratio is the powder's d over the cube of the mean linear susceptibility.", "The remaining notes are on the crystal's structure and ground state.", "The gap in r²SCAN is typically 20 to 30% too narrow, by our tests."], "values": {"powder_d_pm_per_V": 3.12, "largest_d_with_pump_and_harmonic_polarised_alike_pm_per_V": 6.4, "light_polarised_for_that_d": "at θ = 51° from z and φ = 0° from x", "d_pm_per_V": {"d13": 3.33, "d31": 3.04, "d33": -2.75, "d12": -1.47, "d11": 1.18, "d32": -0.47}, "refractive_indices_for_light_polarised": {"at θ = 28° from z and φ = 0° from x": 2.389, "at θ = 62° from z and φ = 180° from x": 2.46, "along b": 2.508}, "miller_ratio_pm_per_V": 0.025}, "structure": {"cell": {"a": 12.869, "b": 3.837, "c": 11.657, "beta": 104.87}, "sites": [["Ca", "2a", 0, 0, 0], ["Y", "2a", 0.1199, 0, 0.4189], ["Y", "2a", 0.2278, 0, 0.8439], ["Y", "2a", 0.4252, 0, 0.6193], ["Y", "2a", 0.8138, 0, 0.2283], ["S", "2a", 0.0755, 0, 0.632], ["S", "2a", 0.1613, 0, 0.2073], ["S", "2a", 0.3682, 0, 0.0683], ["S", "2a", 0.4616, 0, 0.3711], ["S", "2a", 0.6067, 0, 0.9023], ["S", "2a", 0.7786, 0, 0.4724], ["S", "2a", 0.8505, 0, 0.7697]], "relaxed_in": "r²SCAN", "starting_structure": "a calculated one from the Alexandria database"}, "ground_state": {"method": "r²SCAN", "program": "dft", "energy_above_hull_meV_per_atom": 27, "magnetic_order": "none"}, "run_times": {"this_property": ["r²SCAN DFPT Raman tensors and χ⁽²⁾ with their ground state (12 atoms, 72 k-points, 192-point k-mesh for the density and further k-points of its own for the field's response): 6.2 min on 16 vCPUs (Intel Xeon)."]}}